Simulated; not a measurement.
{"formula": "BaTe2O6", "space_group": "Cmcm", "property": "refractive index and optical absorption", "method": {"name": "r²SCAN by independent particles, moved to HSE06's gap, without excitons, local fields, phonons or spin–orbit coupling", "program": "dft", "known_error": "In our tests on 54 crystals with direct gaps over 1.2 eV, it missed the refractive index measured below the gap by 3% on average, while Abbe numbers were about a quarter too high, and absorption near the edge was often only half the measured."}, "notes": ["If p, d or f levels of Te form a band edge, spin–orbit coupling mixes them, which can brighten a weak or forbidden transition, though not one that parity forbids.", "The onsets share the error of HSE06's gap. In our tests on 150 semiconductors to which it gave 1 to 4 eV, HSE06 missed the measured gap by 0.3 eV on average, and was up to about 1 eV too narrow in ionic ones.", "The remaining notes are on the crystal's structure and ground state.", "The gap in r²SCAN is typically 20 to 30% too narrow, by our tests."], "values": {"refractive_index_at_long_wavelengths": 2.01, "electronic_permittivity": 4.02, "refractive_index_at_589_nm": 2.06, "refractive_index_at_589_nm_by_polarisation": {"along a": 2.1, "along b": 1.99, "along c": 2.07}, "birefringence_at_long_wavelengths": 0.098, "birefringence_at_589_nm": 0.113, "abbe_number": 27, "onset_of_direct_absorption_at_1_per_μm_eV": 4.17, "onset_above_band_gap_eV": 0.84, "onset_of_direct_absorption_at_10_per_μm_eV": 4.22, "direct_absorption_at_589_nm_per_μm": 0, "efficiency_of_an_ideal_solar_cell_0.5_μm_thick_by_direct_absorption_percent": 0.0}, "structure": {"cell": {"a": 5.597, "b": 12.872, "c": 7.363}, "sites": [["Ba", "4c", 0, 0.2796, 0.25], ["Te", "4a", 0, 0, 0], ["Te", "4c", 0, 0.5852, 0.25], ["O", "4c", 0, 0.7272, 0.25], ["O", "4c", 0, 0.953, 0.25], ["O", "16h", 0.2362, 0.1051, 0.0449]], "relaxed_in": "r²SCAN", "starting_structure": "a calculated one from the Materials Project"}, "ground_state": {"method": "r²SCAN", "program": "dft", "energy_above_hull_meV_per_atom": 0, "magnetic_order": "none"}, "notes_on_the_results": {"notes": ["Every transition is moved up by 1.04 eV, which makes the least direct gap 3.98 eV, as in HSE06. The band gap in HSE06 is 3.33 eV, and without phonons nothing is absorbed between the two.", "The transition across r²SCAN's least direct gap, at Γ, is forbidden or nearly so: its Kane energy 2|p|²/m is under 0.01 eV. The first transition at that point whose mean Kane energy is 1 eV or more lies 0.41 eV higher.", "The polarisations' onsets lie close together: their spread, from where one reaches 1 per μm to where all do, is 0.08 eV.", "Up to 11 eV, the mean ε₂, smoothed, has peaks of 1.9 at 4.5 eV, 4.5 at 7.1 eV, 4.7 at 9.4 eV and 4.9 at 10.2 eV."]}, "run_times": {"this_property": ["HSE06 single point with band energies (18 atoms, 45 k-points, bands at 2 k-points): 47 s on 16 vCPUs (AMD EPYC).", "r²SCAN single point with independent-particle optics, 2 runs (18 atoms, 72 k-points): 13 s (1 k-point for the optics, 40 empty bands) and 6.0 min (67 empty bands) on 4 vCPUs (AMD EPYC).", "Together these used 37 vCPU-minutes."]}}